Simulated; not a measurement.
{"formula": "C6H12Li2O12S2", "space_group": "P-1", "property": "spin–orbit splittings at the band edges", "method": {"name": "r²SCAN with spin–orbit coupling", "program": "dft", "known_error": "In our tests on 11 semiconductors with no atom heavier than tellurium, r²SCAN's split-off energies were typically 5% under the measured ones (in Carrier and Wei, arXiv:cond-mat/0403409), while its gaps are usually too narrow, and its spin splittings have had only one test against measurement (Sakano et al., arXiv:1205.3005)."}, "notes": ["The bands, and so the gap, were made self-consistent with spin–orbit coupling, with no atom moved.", "The crystal has an inversion, which with time reversal keeps every level twofold, so no band's spins are split.", "Coordinates of k are in the reciprocal axes of the conventional cell.", "The remaining notes are on the crystal's structure and ground state.", "The gap in r²SCAN+rVV10 is typically 20 to 30% too narrow, by our tests."], "values": {"r²SCAN_gap_without_the_coupling_eV": 3.48, "r²SCAN_gap_with_the_coupling_eV": 3.48, "valence_top_at": "zone-boundary point k = (0.5, 0.5, 0)", "conduction_bottom_at": "zone-boundary point k = (0, 0.5, 0)", "valence_spin_splitting_meV": 0, "valence_spin_splitting_coefficient_α_eV_Å": 0, "conduction_spin_splitting_meV": 0, "conduction_spin_splitting_coefficient_α_eV_Å": 0}, "structure": {"cell": {"a": 6.196, "b": 7.092, "c": 8.088, "alpha": 72.7, "beta": 69.34, "gamma": 66.55}, "sites": [["Li", "2i", 0.1975, 0.318, 0.0997], ["H", "2i", 0.0928, 0.0071, 0.3101], ["H", "2i", 0.1787, 0.0953, 0.4203], ["H", "2i", 0.2849, 0.6739, 0.8733], ["H", "2i", 0.3489, 0.6967, 0.0837], ["H", "2i", 0.3609, 0.9042, 0.9478], ["H", "2i", 0.4679, 0.2195, 0.3959], ["C", "2i", 0.3409, 0.3938, 0.6075], ["C", "2i", 0.3581, 0.5504, 0.6691], ["C", "2i", 0.4816, 0.3425, 0.4407], ["O", "2i", 0.1084, 0.5684, 0.2243], ["O", "2i", 0.1454, 0.1112, 0.6552], ["O", "2i", 0.2026, 0.0796, 0.2992], ["O", "2i", 0.1996, 0.1686, 0.9173], ["O", "2i", 0.2183, 0.5919, 0.8348], ["O", "2i", 0.4336, 0.751, 0.9633], ["S", "2i", 0.1301, 0.2664, 0.7476]], "relaxed_in": "r²SCAN+rVV10", "starting_structure": "a measured one from the Crystallography Open Database"}, "ground_state": {"method": "r²SCAN+rVV10", "program": "dft", "energy_above_hull_meV_per_atom": 104, "magnetic_order": "none"}, "notes_on_the_results": {"notes": ["Without the coupling, neither edge is a threefold level that lies clear of the other bands, so no split-off energy is given.", "The remaining notes are on the crystal's structure and ground state.", "Its volume ends 6% smaller than in the measured structure from which it began. The calculation leaves out thermal and zero-point expansion."]}, "run_times": {"this_property": ["r²SCAN single point, 2 runs (34 atoms): 7 s (48 k-points) and 11 s (120 k-points) on 16 vCPUs (AMD EPYC).", "r²SCAN single point with band energies, 2 runs (34 atoms, 48 k-points): 12 s (bands at 67 k-points) and 17 s (bands at 155 k-points) on 16 vCPUs (AMD EPYC).", "r²SCAN+SOC single point with band energies (34 atoms, 48 k-points, with a search for the band edges over many further k-points): 21 s on 16 vCPUs (AMD EPYC).", "Together these used 18 vCPU-minutes."]}}